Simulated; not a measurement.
{"formula": "CaSe", "space_group": "Fm-3m", "property": "the optical frequencies, with the atoms that move in each", "method": {"name": "lattice dynamics at Γ, starting from the crystal as relaxed in vdW-DF3-opt2", "program": "VASP 6.6.1", "run_in": "vdW-DF3-opt2", "as_run": ["VASP calculated the vibrations at Γ from displacements in vdW-DF3-opt2, for the relaxed crystal."], "in_general": "The harmonic frequencies at the zone centre of the primitive cell are calculated in the ground state's own method and magnetic order, for a metal or an insulator. They leave out the longitudinal shift, anharmonicity and the rest of the zone, so they can't show that a crystal is stable. Against 15 or more crystals' measurements, r²SCAN's and HSE06's highest frequency was typically 2 or 3% off, more if soft. Our DFT code gives the force constants, or VASP the forces on displaced atoms, from which our own scripts take them. The scripts impose the crystal's symmetry and the acoustic sum rule, and find the modes."}, "notes": ["VASP calculated the vibrations at Γ from displacements in vdW-DF3-opt2, for the relaxed crystal."], "structure": {"cell": {"a": 5.887}, "sites": [["Ca", "4a", 0, 0, 0], ["Se", "4b", 0.5, 0.5, 0.5]], "relaxed_in": "vdW-DF3-opt2", "starting_structure": "a measured one from the Crystallography Open Database"}, "values": {"lowest_optical_vibration_at_Γ_in_cm⁻¹": 184, "highest_vibration_at_Γ_without_the_longitudinal_shift_in_cm⁻¹": 184}, "notes_on_the_results": {"notes": ["Optical vibrations at Γ in cm⁻¹: 184 (×3). Its kinetic energy is 66% Ca and 34% Se. In a polar crystal these are the transverse frequencies.", "Each element's frequency in cm⁻¹, if one of its atoms moved in every primitive cell, all in step, with the other atoms held, as a root mean square over sites and directions: Ca 150 and Se 107. The root mean square of all the frequencies at Γ, with the three acoustic ones as zero, is 130 cm⁻¹."]}, "run_times": {"this_calculation": ["VASP, vdW-DF3-opt2 forces in one displaced cell for Γ phonons, 2 runs (2 atoms, 7×7×7 k-mesh): 28 to 30 s each on 16 vCPUs (AMD EPYC)."]}}